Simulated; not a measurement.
{"formula": "La2IrIn8", "space_group": "P4/mmm", "property": "surface energy and work function", "of": {"face": "(0 0 1)", "terminations": ["2 In, with LaIn at 2.42 Å beneath it as cut", "LaIn, with 2 In at 2.32 Å beneath it as cut"]}, "method": {"name": "r²SCAN on a slab", "program": "dft", "known_error": "In our r²SCAN tests, work functions were 0.2 eV too low on average and up to 0.7 (37 faces of 16 crystals), and five elements' mean surface energies within 21% of measurement; compounds' are untested."}, "notes": ["The surface stress is rough: in our test on one face of a metal, it went from 0.8 to 1.9 N/m with the mesh and the thickness.", "The cut breaks 17.9 In–In (3.38 Å) and 17.9 La–In (3.39 Å) bonds per nm², for the two new faces together.", "The slab's two sides differ, so its energy and stress are their means, and any pair of numbers is in the order of the terminations.", "The slab is bare and stoichiometric. A learned potential (PET-OMat) chose its cut and starting positions, from which r²SCAN relaxed it, with its middle held. A reconstruction may have been missed, and no other thickness was tried.", "The values leave out spin–orbit coupling."], "values": {"mean_surface_energy_J_per_m2": 0.78, "work_function_eV": [4.22, 3.25], "mean_tensile_surface_stress_averaged_over_directions_N_per_m": 1.3, "outer_atoms_move_out_from_slab_middle_A": [{"In": 0.1}, {"La": -0.05, "In": -0.17}]}, "structure": {"cell": {"a": 4.728, "c": 12.422}, "sites": [["La", "2g", 0, 0, 0.3045], ["Ir", "1a", 0, 0, 0], ["In", "2e", 0, 0.5, 0.5], ["In", "2h", 0.5, 0.5, 0.3053], ["In", "4i", 0, 0.5, 0.1181]], "relaxed_in": "r²SCAN", "starting_structure": "a measured one from the Crystallography Open Database", "slab": {"atoms": 11, "thickness_A": 12.4, "surface_cell": {"a": 4.73, "b": 4.73, "gamma": 90.0}}}, "ground_state": {"method": "r²SCAN", "program": "dft", "energy_above_hull_meV_per_atom": 2, "magnetic_order": "none"}, "run_times": {"this_property": ["The learned potential PET-OMat, first guess at the structure, which DFT may not use (11 atoms): 11 s on 4 vCPUs (AMD EPYC).", "The learned potential PET-OMat, screening and relaxations of candidate slabs, 3 runs (at most 112 atoms): from 31 s (1 face) to 3.5 min (13 faces) on 16 vCPUs, summing to 4.5 min.", "r²SCAN relaxation in a fixed cell, 3 runs (cell with vacuum): from 9 s (11 atoms, 64 k-points, 5 steps) to 2.3 min (44 atoms, 18 k-points, 6 steps) on 16 vCPUs (AMD EPYC), summing to 3.3 min.", "r²SCAN single point, 5 runs: from 16 s (11 atoms, 864 k-points) to 94 s (11 atoms, 900 k-points) on 16 vCPUs (AMD EPYC), summing to 4.3 min.", "r²SCAN single point (11 atoms, 144 k-points, cell with vacuum): 27 s on 4 vCPUs (AMD EPYC).", "Together these used 3.3 vCPU-hours.", "These runs were for 3 cuts of its faces together."]}}